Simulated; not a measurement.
{"material": "amorphous SiO₂/largely crystalline HfO₂ with an oxide layer of 75% Ge and 25% Y", "family": "dipole layers between amorphous silica and largely crystalline hafnia", "design": {"dopant": "Ge", "codopant": "Y", "share": 25}, "added_cations_1e14_per_cm2": {"Ge": 5.44, "Y": 1.81}, "method": "Learned potentials made this structure. NEP89 quenched the two films, and PET-MAD relaxed them, and then, with every mass set to 25 u, melted the middle of the stack at 5000 K, held it at 3200 K for 4.5 ps, cooled it to 1400 K in 9 ps and then to 100 K, and relaxed it. r²SCAN at 500 eV (PAW, Γ point, dipole correction) then relaxed it for up to 12 steps, towards 0.12 eV/Å. Atoms tagged 0 stayed where the potentials put them, and those tagged 2 moved as one body. The undoped stacks' and crystalline oxides' values were calculated beforehand in the DFT code, with the same PAW files. A threshold shift is the vacuum step of a blank, which is the same stack with a layer of HfO₂, less this stack's.", "check_against_measurements": "This method missed its check: for six elements, differences between mean shifts were 0.32 V off, where 0.25 was allowed and predicting no change gives 0.44. That supports a large change's direction, and not its size. The other quantities are unchecked. No measured shift was compared for Ge. Measured with Y alone, in other stacks: −0.14 V for 0.1 nm of its oxide, and −0.22 V for 0.7 nm (Zheng et al., IEEE Transactions on Electron Devices, 2022).", "limits": "There is no silicon channel, gate metal or fixed charge, and the layer was put at the interface by hand. The potentials have no explicit long-range electrostatics. PET-MAD's energies favour large dipoles more than r²SCAN's do, so it probably exaggerates differences between layers. The slab's free faces can set its gap. The melt's height is fixed by an assumed volume for each oxide, which the added thickness mostly repeats.", "note": "This is one small glass. Its step scatters from glass to glass by 0.6 to 1.2 V, depending on the layer, so only the mean of many is a prediction. A state's shares are as the DFT code divides it among the atoms, and another division would give other shares.", "zero_of_the_shifts": "The blank only adds HfO₂ to HfO₂, which should shift nothing, yet its vacuum step lies 0.26 ± 0.05 V from that of the stack with no layer, for an unknown cause. So the zero of these shifts is unsure by about that much, and those from the blank were mostly more negative than the measured ones. This layer's mean shift is negative from the blank and positive from the stack with no layer, so the calculation doesn't show which way it moves a threshold.", "threshold_shift_of_all_cells_V": {"mean": -0.084, "standard_error": 0.071, "cells": 126, "mean_from_the_stack_with_no_layer": 0.177}, "r2SCAN": {"vacuum_step_hafnia_less_silica_eV": -0.265, "slab_gap_eV": 3.241, "highest_filled_state_shares": {"O": 0.95, "Si": 0.0, "Hf": 0.04, "Y": 0.0, "Ge": 0.0}, "lowest_empty_state_shares": {"O": 0.6, "Si": 0.06, "Hf": 0.02, "Y": 0.01, "Ge": 0.3}, "threshold_shift_V": -1.074, "largest_force_left_eV_per_angstrom": 0.059, "dopants": {"Ge": {"effective_coordination_number": 3.97, "oxygen_bond_angstrom": 1.756, "share_of_its_oxygens_on_Si": 0.48, "share_of_its_oxygens_on_Hf": 0.38}, "Y": {"effective_coordination_number": 5.61, "oxygen_bond_angstrom": 2.283, "share_of_its_oxygens_on_Si": 0.33, "share_of_its_oxygens_on_Hf": 0.67}}, "Si_O_Si_bridges": 42, "oxygens_on_one_Si": 12, "O_O_bonds": 0}, "structure_from_the_learned_potentials": {"cell_angstrom": [10.5, 10.5, 30.0], "elements": "O Si O O O O Si O O O Si O O O Si O O Si O Si O Si O O O Si O Si Si O Si Si O O O O Si O O O O O Si O O O O O Si Si Si Si O O O O O O O O Si O O Si Si Si O O Si O Si O Hf O O O Hf Hf Hf O O O Hf Hf O O O Hf Hf O O Hf O O O O Hf O O Hf Hf Hf O O O O O O Hf O Hf O O O O O Hf O Hf Hf O Hf O Hf O O O O O O Hf O Hf O O O O O Hf Hf O O O O O O O O O O O Y O Y O Ge Ge O Ge O O O Ge O Ge Ge O", "tags": "10101111011001011011101010001011110111000010000100101010010000010110110022222221112212211212111112211222112221112121212121212121221122121211121111111111111111111111111", "positions_angstrom": [[10.399, 0.682, 12.813], [9.276, 6.598, 9.177], [1.14, 9.902, 10.675], [2.996, 5.014, 5.46], [7.838, 2.775, 10.987], [7.428, 5.062, 12.469], [0.642, 3.939, 12.466], [7.16, 7.761, 12.015], [1.563, 6.036, 7.191], [8.811, 6.228, 10.658], [10.289, 10.365, 11.419], [9.256, 2.443, 7.745], [2.486, 1.594, 9.185], [7.448, 9.505, 13.887], [8.118, 1.306, 7.634], [7.192, 0.084, 11.477], [5.269, 3.793, 14.562], [5.619, 5.34, 8.731], [3.426, 10.422, 11.78], [2.717, 9.486, 10.666], [10.344, 1.376, 15.57], [3.418, 9.474, 7.714], [10.079, 6.37, 15.895], [8.483, 7.932, 8.659], [3.973, 9.134, 13.912], [4.455, 5.193, 6.163], [5.246, 6.572, 5.801], [1.819, 4.564, 6.528], [7.222, 9.196, 15.481], [4.248, 5.209, 7.821], [3.547, 0.1, 13.377], [1.82, 2.935, 9.945], [9.572, 3.627, 12.768], [3.052, 4.0, 10.164], [0.328, 7.123, 9.124], [3.509, 5.547, 12.35], [7.734, 9.27, 12.312], [1.229, 2.766, 11.459], [0.644, 3.569, 9.032], [4.739, 2.2, 7.877], [10.146, 8.079, 6.75], [4.772, 8.794, 7.138], [8.176, 6.48, 12.117], [6.522, 4.073, 8.212], [7.016, 1.912, 6.6], [3.622, 9.763, 9.317], [6.17, 6.789, 8.259], [1.814, 2.133, 17.732], [5.922, 2.996, 7.121], [5.887, 7.631, 6.886], [7.921, 1.222, 10.525], [8.675, 8.676, 7.233], [4.694, 1.245, 13.705], [8.685, 10.321, 7.282], [9.489, 0.814, 10.39], [0.257, 4.085, 6.425], [2.465, 3.141, 7.049], [9.297, 6.768, 13.258], [2.119, 8.528, 7.567], [7.323, 1.287, 9.048], [10.026, 3.853, 7.878], [3.101, 0.407, 6.981], [5.366, 3.873, 5.861], [4.167, 4.527, 11.199], [0.922, 7.451, 7.63], [8.006, 3.532, 12.401], [7.055, 2.568, 13.325], [9.201, 5.213, 8.278], [5.435, 2.652, 13.382], [5.291, 5.288, 10.314], [3.167, 1.871, 7.729], [7.318, 8.254, 6.396], [9.851, 2.426, 23.01], [8.496, 9.43, 24.471], [3.245, 5.926, 24.48], [8.495, 5.926, 24.472], [9.863, 5.925, 23.003], [7.194, 4.173, 24.11], [9.863, 9.427, 23.002], [9.137, 8.048, 18.457], [1.029, 8.109, 17.417], [4.286, 1.045, 18.73], [1.949, 7.676, 24.11], [7.2, 7.676, 24.102], [1.936, 5.196, 16.551], [8.437, 0.69, 22.52], [6.046, 2.428, 24.538], [0.536, 1.88, 19.309], [8.424, 7.557, 20.384], [3.187, 4.168, 22.529], [9.409, 5.854, 20.675], [1.941, 0.678, 24.118], [1.348, 4.096, 13.9], [4.403, 9.555, 20.867], [10.475, 9.072, 14.758], [5.714, 8.988, 15.976], [8.654, 1.471, 17.119], [0.793, 2.426, 24.54], [5.716, 4.174, 22.726], [5.726, 2.481, 19.109], [3.152, 4.245, 20.349], [4.611, 5.926, 23.008], [0.467, 4.174, 22.727], [6.055, 5.931, 24.53], [4.498, 4.149, 18.832], [9.78, 2.686, 20.704], [3.2, 7.678, 22.526], [5.715, 0.68, 22.726], [4.599, 2.428, 23.017], [1.926, 5.312, 19.319], [3.482, 1.532, 16.844], [4.403, 5.844, 20.92], [6.056, 9.425, 24.532], [7.887, 3.106, 16.053], [5.726, 7.678, 22.714], [8.137, 5.697, 18.084], [7.194, 0.679, 24.109], [5.844, 5.254, 16.699], [4.61, 9.428, 23.01], [0.408, 9.134, 19.006], [3.237, 2.429, 24.498], [3.839, 7.717, 20.383], [8.438, 4.167, 22.521], [8.845, 4.143, 19.716], [0.804, 5.93, 24.534], [2.102, 2.513, 20.463], [3.245, 9.429, 24.482], [2.966, 2.947, 15.574], [0.467, 0.68, 22.727], [3.186, 0.69, 22.531], [5.898, 5.74, 18.689], [3.448, 7.176, 15.939], [1.942, 4.173, 24.116], [8.488, 2.428, 24.489], [4.248, 7.012, 18.507], [0.478, 7.677, 22.717], [6.858, 4.189, 19.736], [8.451, 7.678, 22.516], [3.319, 0.782, 20.465], [2.318, 6.688, 17.806], [9.734, 9.068, 20.731], [0.803, 9.424, 24.533], [4.648, 2.403, 20.884], [7.529, 1.804, 18.72], [6.543, 7.304, 19.855], [5.404, 2.418, 16.978], [3.252, 10.103, 16.458], [2.653, 7.873, 11.09], [1.575, 0.124, 19.786], [10.011, 0.401, 18.3], [0.868, 5.363, 11.606], [0.835, 3.399, 16.137], [7.829, 10.439, 16.279], [3.244, 5.059, 14.868], [2.176, 0.539, 14.127], [10.438, 7.346, 14.446], [6.267, 3.69, 16.08], [7.927, 7.779, 15.86], [2.038, 6.576, 12.082], [4.789, 3.301, 12.047], [1.569, 7.0, 13.746], [9.882, 3.217, 18.1], [4.026, 8.778, 15.643], [9.304, 9.125, 11.828], [0.457, 0.24, 14.406], [8.862, 6.957, 17.08], [2.048, 7.983, 19.73]]}, "structure_after_r2SCAN": {"cell_angstrom": [10.5, 10.5, 30.0], "elements": "O Si O O O O Si O O O Si O O O Si O O Si O Si O Si O O O Si O Si Si O Si Si O O O O Si O O O O O Si O O O O O Si Si Si Si O O O O O O O O Si O O Si Si Si O O Si O Si O Hf O O O Hf Hf Hf O O O Hf Hf O O O Hf Hf O O Hf O O O O Hf O O Hf Hf Hf O O O O O O Hf O Hf O O O O O Hf O Hf Hf O Hf O Hf O O O O O O Hf O Hf O O O O O Hf Hf O O O O O O O O O O O Y O Y O Ge Ge O Ge O O O Ge O Ge Ge O", "tags": "10101111011001011011101010001011110111000010000100101010010000010110110022222221112212211212111112211222112221112121212121212121221122121211121111111111111111111111111", "positions_angstrom": [[10.513, 0.714, 12.776], [9.276, 6.598, 9.177], [1.246, 9.907, 10.707], [2.996, 5.014, 5.46], [8.005, 2.802, 10.934], [7.556, 5.062, 12.487], [0.775, 3.975, 12.461], [7.278, 7.782, 12.086], [1.563, 6.036, 7.191], [8.84, 6.236, 10.658], [10.381, 10.387, 11.397], [9.256, 2.443, 7.745], [2.486, 1.594, 9.185], [7.695, 9.58, 13.894], [8.118, 1.306, 7.634], [7.309, 0.093, 11.47], [5.589, 3.868, 14.488], [5.619, 5.34, 8.731], [3.595, 10.407, 11.748], [2.809, 9.476, 10.692], [10.645, 1.428, 15.498], [3.418, 9.474, 7.714], [10.415, 6.345, 15.81], [8.483, 7.932, 8.659], [4.319, 9.157, 13.84], [4.455, 5.193, 6.163], [5.246, 6.572, 5.801], [1.819, 4.564, 6.528], [7.563, 9.228, 15.487], [4.248, 5.209, 7.821], [3.774, 0.091, 13.338], [1.851, 2.949, 9.935], [9.712, 3.661, 12.763], [3.125, 3.975, 10.137], [0.328, 7.123, 9.124], [3.616, 5.541, 12.311], [7.875, 9.294, 12.324], [1.308, 2.778, 11.453], [0.644, 3.569, 9.032], [4.739, 2.2, 7.877], [10.146, 8.079, 6.75], [4.772, 8.794, 7.138], [8.286, 6.494, 12.151], [6.522, 4.073, 8.212], [7.016, 1.912, 6.6], [3.622, 9.763, 9.317], [6.17, 6.789, 8.259], [2.231, 2.184, 17.598], [5.922, 2.996, 7.121], [5.887, 7.631, 6.886], [8.011, 1.233, 10.502], [8.675, 8.676, 7.233], [4.887, 1.264, 13.684], [8.685, 10.321, 7.282], [9.574, 0.8, 10.331], [0.257, 4.085, 6.425], [2.465, 3.141, 7.049], [9.465, 6.766, 13.227], [2.119, 8.528, 7.567], [7.323, 1.287, 9.048], [10.026, 3.853, 7.878], [3.101, 0.407, 6.981], [5.366, 3.873, 5.861], [4.238, 4.492, 11.185], [0.922, 7.451, 7.63], [8.161, 3.543, 12.369], [7.228, 2.521, 13.243], [9.201, 5.213, 8.278], [5.616, 2.672, 13.355], [5.346, 5.284, 10.31], [3.167, 1.871, 7.729], [7.318, 8.254, 6.396], [10.383, 2.432, 22.866], [9.028, 9.436, 24.327], [3.778, 5.932, 24.337], [9.028, 5.932, 24.328], [10.396, 5.931, 22.86], [7.727, 4.18, 23.966], [10.396, 9.433, 22.858], [9.604, 8.036, 18.345], [1.468, 8.162, 17.251], [4.715, 1.087, 18.58], [2.481, 7.682, 23.966], [7.733, 7.683, 23.958], [2.313, 5.214, 16.494], [8.97, 0.696, 22.376], [6.578, 2.434, 24.394], [0.988, 1.904, 19.191], [8.91, 7.568, 20.274], [3.72, 4.175, 22.385], [9.873, 5.847, 20.525], [2.473, 0.684, 23.974], [1.537, 4.151, 13.855], [4.862, 9.562, 20.708], [10.632, 9.113, 14.674], [6.071, 8.936, 15.978], [9.043, 1.52, 17.041], [1.326, 2.432, 24.396], [6.249, 4.18, 22.582], [6.15, 2.525, 18.986], [3.615, 4.268, 20.235], [5.144, 5.933, 22.864], [1.0, 4.18, 22.583], [6.588, 5.938, 24.386], [4.906, 4.149, 18.689], [10.266, 2.697, 20.602], [3.732, 7.684, 22.382], [6.248, 0.686, 22.582], [5.132, 2.434, 22.873], [2.412, 5.397, 19.272], [3.895, 1.601, 16.714], [4.931, 5.865, 20.745], [6.589, 9.431, 24.388], [8.29, 3.154, 15.913], [6.259, 7.684, 22.57], [8.541, 5.676, 18.008], [7.726, 0.685, 23.965], [6.277, 5.305, 16.628], [5.143, 9.434, 22.866], [0.853, 9.182, 18.854], [3.769, 2.435, 24.354], [4.257, 7.739, 20.255], [8.97, 4.173, 22.378], [9.235, 4.12, 19.648], [1.336, 5.936, 24.39], [2.581, 2.531, 20.316], [3.777, 9.435, 24.338], [3.312, 2.982, 15.415], [1.0, 0.687, 22.583], [3.719, 0.696, 22.387], [6.317, 5.784, 18.638], [3.812, 7.193, 15.814], [2.475, 4.18, 23.973], [9.02, 2.434, 24.345], [4.678, 7.058, 18.376], [1.01, 7.683, 22.573], [7.245, 4.226, 19.675], [8.983, 7.685, 22.372], [3.779, 0.791, 20.326], [2.737, 6.738, 17.698], [10.232, 9.077, 20.592], [1.336, 9.43, 24.389], [5.134, 2.393, 20.752], [8.0, 1.93, 18.671], [7.036, 7.355, 19.715], [5.83, 2.456, 16.831], [3.657, 10.175, 16.323], [2.765, 7.856, 11.037], [2.035, 0.155, 19.633], [10.426, 0.447, 18.179], [0.977, 5.376, 11.562], [1.179, 3.444, 16.066], [8.147, 10.476, 16.291], [3.559, 5.094, 14.782], [2.377, 0.482, 14.047], [10.623, 7.385, 14.389], [6.675, 3.761, 15.965], [8.342, 7.83, 15.797], [2.153, 6.575, 12.042], [4.902, 3.293, 12.034], [1.742, 7.087, 13.671], [10.304, 3.254, 18.009], [4.399, 8.799, 15.566], [9.421, 9.13, 11.786], [0.664, 0.258, 14.332], [9.237, 6.94, 17.014], [2.475, 8.032, 19.581]]}, "run_times": ["melt and quench of 2 cells with the learned potential PET-MAD, 64 runs (167 atoms): 2,322 to 6,673 s each on 4 vCPUs (AMD EPYC, Intel Xeon).", "r²SCAN relaxation, 127 runs (167 atoms): 107 to 737 s each on 16 vCPUs (AMD EPYC, Intel Xeon).", "HSE06 single point, 4 runs (167 atoms): 471 to 529 s each on 16 vCPUs (AMD EPYC)."]}